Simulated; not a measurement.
{"material": "Mo(110) on N-ended TaN(0001) (tungsten carbide structure)", "family": "metal films on conducting carbides and nitrides", "design": {"metal": "Mo(110)", "substrate": "theta-TaN(0001):N"}, "interface": "Mo(110) on N-ended TaN(0001) (tungsten carbide structure)", "metal_structure": "bcc", "model": "A clean film on a clean face, at 0 K. It is strained to a common cell with at least six of its atoms to a layer, and never to a smaller one or a multiple of that, even where the two lattices match, so it usually meets the face at many different sites. The work of adhesion is the work to part them, or twice the metal's surface energy if that is less. The contact angle follows from it by the Young–Dupré equation.", "method": "r²SCAN+rVV10 with PAW at 450 eV, in the DFT code. The learned potential PET-MAD searched for the face's reconstruction and the film's placing, and DFT relaxed the lowest that it found, with the ceramic's lower half held and the film's outer layers rigid. There is no dipole correction. Each material's crystal and surface energy, and an insulator's band edges, were calculated once beforehand, and aren't among this design's timed runs.", "check_against_measurements": {"summary": "The work of adhesion was compared with published wetting, mostly read at second hand (Samsonov 1980, Xiao 1996, Nicholas 1998, Frage 2002, and others). Nearly all is of liquid drops, whose works were divided by 0.78, the median ratio of the liquids' measured tensions to the calculated surface energies. Only six pairs on these crystals were scored, too few for a verdict. Changes between Ag, Cu, Co and Ni on TiN were 0.89 J/m² off, against 1.68 for predicting none. The one change of substrate was 2.7 J/m² off, against a single doubtful angle for Co on ZrN, so the least change is supported only for a change of metal. On TiN and TiC, Ag, Cu, Co and Sn came out 0.5 to 1.2 J/m² too high. Pairs that reacted in the laboratory or were disputed were left out, though some are allowed here, such as Co on TiC. The angle was not scored, and the height is unchecked. Those six are all on the rock salt structure. Two that were found later, Cu on Mo₂C and Ag on Ti₂SnC, were missed by 0.1 and 0.2 J/m². The second was calculated to wet fully, so its value is just twice silver's surface energy. The other structures are unchecked, as are films of Sb, Bi and compounds.", "properties": {"work of adhesion": {"bar": "missed, with an error in a change of 1.30 J/m² where at most 0.45 was allowed, on 4 independent changes where 8 were needed", "least_change_taken_as_resolved": "1.5 J/m²"}}}, "warnings": ["This face's ending names its highest atoms, or an ionic crystal's highest cation, which needn't make up its whole outer plane."], "work_of_adhesion_J_per_m2": 5.81, "work_to_part_J_per_m2": 5.81, "work_to_part_before_sides_relax_J_per_m2": 8.32, "work_to_part_by_PET_MAD_J_per_m2": 4.73, "given_back_as_sides_relax_J_per_m2": {"film": 0.19, "ceramic": 2.31}, "contact_angle_degrees": 44, "metal_surface_energy_J_per_m2": 3.37, "ceramic_surface_energy_mean_of_both_faces_J_per_m2": 4.51, "first_layer_above_highest_ceramic_atom_angstrom": 1.49, "first_layer_to_nearest_ceramic_atom": {"Mo–Ta": {"least_angstrom": 2.86, "mean_angstrom": 3.01, "film_atoms": 11, "film_atoms_near_the_least": 11, "near_means_within_angstrom": 0.35}, "Mo–N": {"least_angstrom": 2.02, "mean_angstrom": 2.12, "film_atoms": 11, "film_atoms_near_the_least": 11, "near_means_within_angstrom": 0.35}}, "in_the_top_angstrom_of_a_cell_of_the_bare_face": "1 N", "area_angstrom2": 74.3, "film_principal_strains": [-0.0065, -0.0265], "angle_as_laid_between_film_shortest_in_plane_bond_and_face_shortest_repeat_degrees": 0.0, "k_mesh": [5, 2, 1], "crystals": ["TaN is indexed in P-6m2, with a = 2.930 Å, c = 2.880 Å, as DFT relaxed it. It started from the Crystallography Open Database's entry 1538016, which PET-MAD relaxed first."], "structure_relaxed_by_PET_MAD": {"cell_angstrom": [[-4.395, 2.537, 0.0], [-7.325, -12.686, 0.0], [0.0, 0.0, 26.431]], "elements": ["Ta", "Ta", "Ta", "Ta", "Ta", "Ta", "Ta", "Ta", "Ta", "Ta", "N", "N", "N", "N", "N", "N", "N", "N", "N", "N", "Ta", "Ta", "Ta", "Ta", "Ta", "Ta", "Ta", "Ta", "Ta", "Ta", "N", "N", "N", "N", "N", "N", "N", "N", "N", "N", "Ta", "Ta", "Ta", "Ta", "Ta", "Ta", "Ta", "Ta", "Ta", "Ta", "N", "N", "N", "N", "N", "N", "N", "N", "N", "N", "Mo", "Mo", "Mo", "Mo", "Mo", "Mo", "Mo", "Mo", "Mo", "Mo", "Mo", "Mo", "Mo", "Mo", "Mo", "Mo", "Mo", "Mo", "Mo", "Mo", "Mo", "Mo", "Mo", "Mo", "Mo", "Mo", "Mo", "Mo", "Mo", "Mo", "Mo", "Mo", "Mo", "Mo", "Mo", "Mo", "Mo", "Mo", "Mo", "Mo", "Mo", "Mo", "Mo", "Mo"], "positions_angstrom": [[-10.25, -7.615, 5.5], [-8.785, -10.152, 5.5], [-8.785, -5.078, 5.5], [-7.32, -7.615, 5.5], [-7.32, -2.54, 5.5], [-5.855, -5.078, 5.5], [-5.855, -0.003, 5.5], [-4.39, -2.54, 5.5], [-4.39, 2.534, 5.5], [-2.925, -0.003, 5.5], [-8.79, -8.457, 6.962], [-7.325, -10.994, 6.962], [-7.325, -5.92, 6.962], [-5.86, -8.457, 6.962], [-5.86, -3.382, 6.962], [-4.395, -5.92, 6.962], [-4.395, -0.845, 6.962], [-2.93, -3.382, 6.962], [-10.255, -10.994, 6.962], [-1.465, -0.845, 6.962], [-5.86, -10.149, 8.377], [-8.79, -10.149, 8.377], [-4.395, -7.612, 8.377], [-7.325, -7.612, 8.377], [-2.93, -5.075, 8.377], [-5.86, -5.075, 8.377], [-1.465, -2.537, 8.377], [-4.395, -2.537, 8.377], [0.0, 0.0, 8.377], [-2.93, -0.0, 8.377], [-8.793, -8.464, 9.789], [-7.329, -11.001, 9.783], [-7.324, -5.913, 9.831], [-5.86, -8.457, 9.805], [-5.853, -3.386, 9.832], [-4.396, -5.912, 9.851], [-4.393, -0.839, 9.792], [-2.921, -3.382, 9.805], [-2.936, 1.69, 9.783], [-1.469, -0.841, 9.788], [-10.274, -7.653, 11.265], [-8.806, -10.178, 11.257], [-8.806, -5.087, 11.312], [-7.349, -7.646, 11.282], [-7.287, -2.518, 11.286], [-5.85, -5.073, 11.344], [-5.843, 0.034, 11.249], [-4.359, -2.502, 11.256], [-11.734, -10.152, 11.254], [-2.936, 0.023, 11.247], [-8.824, -8.557, 12.544], [-7.351, -11.05, 12.544], [-7.407, -6.006, 12.603], [-5.919, -8.562, 12.561], [-5.732, -3.299, 12.648], [-4.317, -5.882, 12.701], [-4.387, -0.766, 12.625], [-2.858, -3.298, 12.623], [-2.965, 1.689, 12.567], [-1.504, -0.794, 12.612], [-9.596, -2.202, 14.342], [-7.026, -2.3, 14.162], [-8.672, 0.197, 14.124], [-10.333, -4.754, 14.184], [-7.743, -4.812, 14.286], [-11.237, -7.321, 14.206], [-8.59, -7.313, 14.184], [-12.153, -9.916, 14.186], [-13.89, -7.35, 14.219], [-13.232, -12.519, 14.119], [-14.84, -9.968, 14.126], [-10.356, -0.912, 16.515], [-7.663, -0.937, 16.449], [-4.982, -0.97, 16.406], [-11.29, -3.476, 16.507], [-8.625, -3.463, 16.525], [-12.175, -5.995, 16.4], [-9.539, -5.995, 16.439], [-13.085, -8.591, 16.395], [-10.43, -8.557, 16.396], [-14.015, -11.139, 16.41], [-11.349, -11.143, 16.403], [-9.452, -2.224, 18.708], [-6.788, -2.224, 18.708], [-8.52, 0.313, 18.708], [-10.384, -4.761, 18.708], [-7.72, -4.761, 18.708], [-11.316, -7.298, 18.708], [-8.653, -7.298, 18.708], [-12.248, -9.836, 18.708], [-13.98, -7.298, 18.708], [-13.181, -12.373, 18.708], [-14.912, -9.836, 18.708], [-10.317, -0.955, 20.931], [-7.654, -0.955, 20.931], [-4.99, -0.955, 20.931], [-11.25, -3.492, 20.931], [-8.586, -3.492, 20.931], [-12.182, -6.03, 20.931], [-9.518, -6.03, 20.931], [-13.114, -8.567, 20.931], [-10.45, -8.567, 20.931], [-14.046, -11.104, 20.931], [-11.383, -11.104, 20.931]]}, "structure_relaxed_by_DFT": {"cell_angstrom": [[-4.395, 2.537, 0.0], [-7.325, -12.686, 0.0], [0.0, 0.0, 26.431]], "elements": ["Ta", "Ta", "Ta", "Ta", "Ta", "Ta", "Ta", "Ta", "Ta", "Ta", "N", "N", "N", "N", "N", "N", "N", "N", "N", "N", "Ta", "Ta", "Ta", "Ta", "Ta", "Ta", "Ta", "Ta", "Ta", "Ta", "N", "N", "N", "N", "N", "N", "N", "N", "N", "N", "Ta", "Ta", "Ta", "Ta", "Ta", "Ta", "Ta", "Ta", "Ta", "Ta", "N", "N", "N", "N", "N", "N", "N", "N", "N", "N", "Mo", "Mo", "Mo", "Mo", "Mo", "Mo", "Mo", "Mo", "Mo", "Mo", "Mo", "Mo", "Mo", "Mo", "Mo", "Mo", "Mo", "Mo", "Mo", "Mo", "Mo", "Mo", "Mo", "Mo", "Mo", "Mo", "Mo", "Mo", "Mo", "Mo", "Mo", "Mo", "Mo", "Mo", "Mo", "Mo", "Mo", "Mo", "Mo", "Mo", "Mo", "Mo", "Mo", "Mo"], "positions_angstrom": [[-10.25, -7.615, 5.5], [-8.785, -10.152, 5.5], [-8.785, -5.078, 5.5], [-7.32, -7.615, 5.5], [-7.32, -2.54, 5.5], [-5.855, -5.078, 5.5], [-5.855, -0.003, 5.5], [-4.39, -2.54, 5.5], [-4.39, 2.534, 5.5], [-2.925, -0.003, 5.5], [-8.79, -8.457, 6.962], [-7.325, -10.994, 6.962], [-7.325, -5.92, 6.962], [-5.86, -8.457, 6.962], [-5.86, -3.382, 6.962], [-4.395, -5.92, 6.962], [-4.395, -0.845, 6.962], [-2.93, -3.382, 6.962], [-10.255, -10.994, 6.962], [-1.465, -0.845, 6.962], [-5.86, -10.149, 8.377], [-8.79, -10.149, 8.377], [-4.395, -7.612, 8.377], [-7.325, -7.612, 8.377], [-2.93, -5.075, 8.377], [-5.86, -5.075, 8.377], [-1.465, -2.537, 8.377], [-4.395, -2.537, 8.377], [0.0, 0.0, 8.377], [-2.93, 0.0, 8.377], [-8.795, -8.462, 9.802], [-7.339, -10.998, 9.797], [-7.316, -5.919, 9.837], [-5.857, -8.458, 9.818], [-5.84, -3.389, 9.83], [-4.38, -5.921, 9.844], [-4.4, -0.838, 9.804], [-2.92, -3.382, 9.813], [-2.949, 1.693, 9.8], [-1.482, -0.839, 9.8], [-10.279, -7.652, 11.258], [-8.827, -10.174, 11.251], [-8.776, -5.091, 11.31], [-7.334, -7.645, 11.279], [-7.267, -2.521, 11.273], [-5.819, -5.078, 11.317], [-5.858, 0.032, 11.243], [-4.357, -2.51, 11.249], [-11.764, -10.146, 11.244], [-2.961, 0.026, 11.244], [-8.832, -8.538, 12.535], [-7.383, -11.032, 12.55], [-7.34, -5.986, 12.622], [-5.899, -8.555, 12.567], [-5.723, -3.316, 12.654], [-4.264, -5.873, 12.684], [-4.403, -0.777, 12.652], [-2.862, -3.309, 12.647], [-3.019, 1.704, 12.611], [-1.537, -0.797, 12.647], [-9.604, -2.263, 14.289], [-6.987, -2.345, 14.141], [-8.65, 0.166, 14.106], [-10.405, -4.806, 14.18], [-7.81, -4.83, 14.278], [-11.187, -7.388, 14.234], [-8.592, -7.363, 14.186], [-12.053, -9.991, 14.132], [-13.821, -7.393, 14.22], [-13.191, -12.557, 14.098], [-14.789, -10.022, 14.099], [-10.332, -0.962, 16.467], [-7.644, -0.994, 16.407], [-4.949, -1.019, 16.384], [-11.236, -3.51, 16.491], [-8.594, -3.5, 16.492], [-12.113, -6.059, 16.406], [-9.48, -6.044, 16.449], [-13.035, -8.659, 16.392], [-10.37, -8.634, 16.394], [-13.981, -11.187, 16.386], [-11.308, -11.2, 16.399], [-9.402, -2.269, 18.682], [-6.739, -2.269, 18.682], [-8.47, 0.268, 18.682], [-10.335, -4.806, 18.682], [-7.671, -4.806, 18.682], [-11.267, -7.344, 18.682], [-8.603, -7.344, 18.682], [-12.199, -9.881, 18.682], [-13.93, -7.344, 18.682], [-13.131, -12.418, 18.682], [-14.862, -9.881, 18.682], [-10.268, -1.0, 20.905], [-7.604, -1.0, 20.905], [-4.941, -1.0, 20.905], [-11.2, -3.538, 20.905], [-8.537, -3.538, 20.905], [-12.132, -6.075, 20.905], [-9.469, -6.075, 20.905], [-13.065, -8.612, 20.905], [-10.401, -8.612, 20.905], [-13.997, -11.15, 20.905], [-11.333, -11.15, 20.905]]}, "notes_on_the_results": {"warnings": ["The ceramic's top, from which the height is taken, is at its highest N, and 0.30 Å above the bare face's. Of the atoms in its outer 1 Å, 10 of 10 N have risen by 0.15 to 0.31 Å."]}, "run_times": ["search of a film's placings with PET-MAD (104 atoms): 64 s on 16 vCPUs (AMD EPYC).", "r²SCAN+rVV10 relaxation of a slab, 6 runs (44 to 104 atoms): 37 to 960 s each on 16 vCPUs (AMD EPYC)."]}